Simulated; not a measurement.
{"formula": "TiNb3Mn4", "space_group": "P4/mmm", "property": "plasma frequency and Fermi velocity", "method": {"name": "r²SCAN", "program": "The DFT code and BoltzTraP2 26.3.1", "known_error": "In our tests on 28 metals, its plasma frequencies missed the measured ones by 13% in the median and were mostly too high, most of all in the magnets Fe and FeSn, at 1.7 and 2.6 times the measured."}, "notes": ["BoltzTraP2 interpolated the bands from 2904 irreducible k-points. The sums over the Fermi surface are at 300 K, without spin–orbit coupling. The plasma frequency is Drude's, unscreened. All electrons are taken to have one mean free path λ, which isn't calculated. Correlations that make electrons heavier are left out."], "structure": {"cell": {"a": 3.033, "c": 12.101}, "sites": [["Ti", "1a", 0, 0, 0], ["Nb", "1b", 0, 0, 0.5], ["Nb", "2g", 0, 0, 0.2455], ["Mn", "2h", 0.5, 0.5, 0.1243], ["Mn", "2h", 0.5, 0.5, 0.3748]], "relaxed_in": "r²SCAN", "starting_structure": "a calculated one from the Alexandria database"}, "values": {"plasma_frequency_eV": 5.06, "rms_fermi_velocity_1e5_m_per_s": 5.73, "resistivity_times_mean_free_path_1e-16_ohm_m2": 12.2, "lowest_plasma_frequency_eV": 4.74, "highest_plasma_frequency_eV": 5.21, "resistivity_times_mean_free_path_along_best_axis_1e-16_ohm_m2": 11.7, "resistivity_times_mean_free_path_along_worst_axis_1e-16_ohm_m2": 13.3}, "ground_state": {"method": "r²SCAN", "program": "dft", "energy_above_hull_meV_per_atom": 57, "magnetic_order": "none"}, "notes_on_the_results": {"notes": ["The plasma frequency is 5.21 eV in the ab plane and 4.74 along c, with a root mean square of 5.06. On their own k-mesh, these sums have 0.42 states per eV and atom at the Fermi level.", "The resistivity times λ is 11.7 × 10⁻¹⁶ Ω m² in the ab plane and 13.3 along c, with a harmonic mean of 12.2."]}, "run_times": {"this_property": ["r²SCAN single point with band energies, 2 runs (8 atoms, 392 k-points): 17 s (bands at 84 k-points) and 23 s (bands at 180 k-points) on 4 vCPUs (AMD EPYC).", "r²SCAN single point with band energies, 8 runs (8 atoms, 392 k-points): from 11 s (bands at 320 k-points) to 24 s (bands at 1,452 k-points) on 16 vCPUs (AMD EPYC), summing to 2.1 min.", "BoltzTraP2, band interpolation and Boltzmann transport, 5 runs (8 atoms, 9 bands): from 6 s (84 irreducible k-points) to 79 s (2,904 irreducible k-points) on 4 vCPUs (AMD EPYC), summing to 1.9 min.", "Together these used 44 vCPU-minutes."]}}